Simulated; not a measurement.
{"formula": "Na4HgP2", "space_group": "R-3m", "property": "point defect", "of": {"defect": "O on P's site"}, "method": {"name": "HSE06 supercell at one k-point, with the atoms held where r²SCAN+rVV10 left them after a search in PBEsol, and corrected for its size", "program": "VASP 6.6.1, with our DFT code for the band gap and the permittivities, our DFT code for the step to the valence-band top, and pydefect 0.10.1 for the correction", "known_error": "Twenty donors' levels were 0.13 eV from measured ones on average, but the eight deeper than 0.1 eV were 0.3 off and the worst 1.2. Any check of this hybrid's levels against measurement, here or in the notes, used r²SCAN's step from the supercell's highest filled level to the valence-band top. None was repeated with the hybrid's own step, which is used here. That step is calculated in our DFT code, and is taken to be the same in VASP."}, "notes": ["Charges from +1 to −1 were calculated, in a supercell of 56 atoms whose images lie 9.9 Å apart. There, at one mean-value k-point, away from Γ, VASP relaxed twelve defect structures with PBEsol, and then, with r²SCAN+rVV10, the best at each charge that the defect held. A relaxation stops, often at its first step in the second functional, once it is predicted to gain under 4 meV more in the first or 8 meV in the second, and that gain is counted. One that runs out of steps may have up to 50 meV left. The size correction (after Kumagai and Oba) uses a static permittivity of 6.9 to 11.9 by axis.", "Only the nearest neighbours are listed, so longer bonds may be left out.", "The remaining notes are on the crystal's structure and ground state.", "Without spin–orbit coupling, a narrow gap in r²SCAN+rVV10 of a compound of Sb, Te, Hg or Tl can be too wide as well as too narrow."], "caution": "Some of these results are doubtful; see the notes after them.", "values": {"host_band_gap_eV": 1.58, "stable_charges": [1, -1], "further_charges_may_be_stable": true, "transition_levels": [{"charges": "+1/-1", "above_valence_band_eV": 1.12, "below_conduction_band_eV": 0.47}]}, "structure": {"cell": {"a": 4.949, "c": 25.442}, "sites": [["Na", "6c", 0, 0, 0.2066], ["Na", "6c", 0, 0, 0.4019], ["Hg", "3a", 0, 0, 0], ["P", "6c", 0, 0, 0.0937]], "relaxed_in": "r²SCAN+rVV10", "starting_structure": "a measured one from the Crystallography Open Database"}, "ground_state": {"method": "r²SCAN+rVV10", "program": "our DFT code", "energy_above_hull_meV_per_atom": 0, "magnetic_order": "none"}, "notes_on_the_results": {"notes": ["VASP then ran HSE06 on three of the defect's structures and on the perfect cell, with the atoms held. Those are the states that were stable in r²SCAN or might become so, and the hybrid hasn't tested any other charge. The valence-band top is the perfect cell's highest level, moved by HSE06's own step from its k-point to the true top, and the gap of 1.6 eV is HSE06's by our DFT code. These values leave out spin–orbit coupling, which narrows the ground state's gap by 0.06 eV. The step from the perfect cell's highest filled level to the valence-band top is 0.16 eV, by two HSE06 runs in our DFT code on r²SCAN+rVV10's structures: the perfect supercell at its one k-point, and the crystal's own cell on a k-mesh. Having only one k-point shifts that level, usually downwards through the exact exchange, and counting the step from it cancels that error.", "As the Fermi level rises through the gap, the defect's charge goes from +1 to −1. (+1/−1) lies 1.12 eV above the valence-band top and 0.47 eV below the conduction-band bottom. It takes more than one electron at once, but there the charge 0 lies 0.06 eV higher, so near that a negative U isn't shown.", "Counting from the valence-band top, the study from r²SCAN+rVV10's energies, in the same gap, has (+1/−1) at 1.01 eV.", "At a charge of +1, it has 1 Hg at 2.11 Å and 4 Na at 2.38 to 2.47 Å, where P had 1 Hg at 2.38 Å and 7 Na at 2.87 to 2.98 Å (of which 3 Na are now 3.77 to 3.92 Å away), and lies 0.8 Å off the site. At a charge of −1, it has 5 Na at 2.26 to 2.41 Å, where P had 1 Hg at 2.38 Å and 7 Na at 2.87 to 2.98 Å (of which 2 Na are now 3.24 to 4.09 Å away and 1 Hg is now 3.12 Å away), and lies 0.6 Å off the site, and one Hg atom has moved 1.1 Å off its site.", "Not every starting structure settled in the search for a distortion that traps an electron at a charge of +1, so a lower state at a charge of 0 may have been missed."]}, "run_times": {"this_property": ["Our DFT code, r²SCAN single point, 2 runs (7 atoms): 5 s (50 k-points) and 8 s (256 k-points) on 4 vCPUs (AMD EPYC).", "Our DFT code, r²SCAN single point with band energies, 4 runs (7 atoms, 50 k-points): from 6 s (bands at 19 k-points) to 8 s (bands at 56 k-points) on 4 vCPUs (AMD EPYC), summing to 28 s.", "Our DFT code, HSE06 single point with band energies (7 atoms, 108 k-points, bands at 3 k-points): 36 s on 16 vCPUs (Intel Xeon).", "Our DFT code, r²SCAN single point with band energies (7 atoms, 108 k-points, bands at 4 k-points): 7 s on 4 vCPUs (Intel Xeon).", "Our DFT code, r²SCAN DFPT Γ-point phonons, permittivity and Born charges with their ground state (7 atoms, 108 k-points, further k-points of its own for the field's response): 50 s on 16 vCPUs (Intel Xeon).", "pydefect, finite-size charge corrections, 24 runs: 2 to 4 s each on 4 vCPUs, summing to 62 s.", "Our DFT code, HSE06 single point of the perfect supercell for the step to the valence-band top (56 atoms, 1 k-point): 29 s on 16 vCPUs (Intel Xeon).", "Our DFT code, HSE06 single point with band edges for the step to the valence-band top (7 atoms, 108 k-points): 53 s on 16 vCPUs (Intel Xeon).", "Its runs, timed or not, include those on the perfect crystal, and the semilocal search for the defect's structures."]}}